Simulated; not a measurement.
{"formula": "Fr2LiEuAt6", "space_group": "Fm-3m", "property": "Mössbauer parameters", "of": {"nucleus": "151Eu"}, "method": {"name": "r²SCAN+rVV10", "program": "dft", "known_error": "In our tests its isomer shifts missed 26 measured ones by 1.3 mm/s on average, of a range of 14."}, "notes": ["The parameters are for atoms at rest. Velocities are for the γ ray of 21.54 keV. The coupling is eQVzz, for the ground level's tabulated quadrupole moment Q of +903 mb (Stone, IAEA, INDC(NDS)-0833, 2021).", "The isomer shift is against EuF₃, from the density at the nucleus by a straight line that is fitted to the measured shifts of 26 sites. It spreads the shifts of Eu(II) about half as widely again as they are measured. For Eu(III) it has held only in oxides and a fluoride. Beside Cl and Br, r²SCAN left that ion partly divalent, and its shift 4 mm/s too low. We haven't compared this nucleus's calculated couplings with measured ones.", "Spin–orbit coupling is left out, which can move the gradients at and beside Eu and At. In our tests it moved some heavy elements' by next to nothing, and Bi's in Bi₂Se₃ by over half.", "The gradients are those of the magnetic state, whose order, uneven filling of the orbitals or slight distortion can give a site a gradient or an asymmetry that the structure's symmetry forbids.", "In a metal, Eu that is really trivalent or of intermediate valence can come out too nearly divalent, with a shift that is several mm/s too low.", "The remaining notes are on the crystal's structure and ground state.", "Nearly all the compounds of At and Fr from which the hull is built are copies of like elements' compounds, so a missing competing phase is likelier than usual.", "r²SCAN puts Eu's filled 4f levels too high, which narrows the gap of a compound of divalent Eu or closes it, and its volume can be 5% too small. Spin–orbit coupling, left out unless a result names it, is strong in At. In our r²SCAN tests it raised four astatides' formation energies by 0.2 eV per At atom, lowered KAtF₄'s by as much, and narrowed the astatides' gaps by up to 0.9 eV."], "caution": "Some of these results are doubtful; see the notes after them.", "structure": {"cell": {"a": 12.326}, "sites": [["Fr", "8c", 0.25, 0.25, 0.25], ["Li", "4a", 0, 0, 0], ["Eu", "4b", 0.5, 0.5, 0.5], ["At", "24e", 0.2426, 0, 0]], "relaxed_in": "r²SCAN+rVV10", "starting_structure": "a guess, made by putting other elements into another crystal's structure, with its cell estimated from like compounds, by learned potentials and a fit to DFT's volumes"}, "values": {"sites": {"Eu": {"isomer_shift_mm_per_s": -5.7, "quadrupole_coupling_mm_per_s": 0.11}}}, "ground_state": {"method": "r²SCAN+rVV10", "program": "dft", "energy_above_hull_meV_per_atom": 17, "magnetic_order": "ferromagnetic", "kind_of_order_is_decided_in_this_method": false}, "notes_on_the_results": {"notes": ["At Eu, a coarser mesh of k-points changes the quadrupole coupling by 0.05 mm/s.", "So its gradient, in 10²¹ V/m², isn't given as a value: Vzz = +0.090 at 28° to its shortest bond (to At) and η = 0.06.", "No hyperfine field is given, since in our tests at Eu and Gd its contact part was 3 to 8 times the whole measured field.", "The structure's symmetry would allow no gradient at Eu, but the calculated crystal lies slightly off that symmetry, by too little to be shown.", "The remaining notes are on the crystal's structure and ground state.", "A distortion to a lower symmetry strains the crystal by up to 1.5%, which is averaged out in the structure that is given.", "r²SCAN+rVV10 can choose the wrong magnetic order in a metal."]}, "run_times": {"this_property": ["r²SCAN+rVV10 single point with electric field gradients (40 atoms, 72 k-points, spin-polarised): 22 min on 32 vCPUs (Intel Xeon).", "r²SCAN+rVV10 single point with electric field gradients (40 atoms, 36 k-points, spin-polarised): 20 min on 16 vCPUs (Intel Xeon).", "Together these used 17 vCPU-hours."]}}